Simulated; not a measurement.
{"material": "amorphous La₂₉Ti₂₆Ta₂₄Si₂₁ oxide", "family": "optical oxide films and glasses", "design": {"base": "Ti", "second": "Ta", "second_percent": 24, "third": "Si", "third_percent": 21, "fourth": "La", "fourth_percent": 29}, "nominal_atomic_percent": {"La": 9.75, "O": 66.39, "Si": 7.06, "Ta": 8.07, "Ti": 8.74}, "method": "One cell of this glass, which learned potentials quenched from the melt and DFT then relaxed. One cell's values scatter about the glass's. Springs kept the hot anions from pairing. So fast a quench leaves more disorder than a real glass has, and the composition may really crystallise or unmix. VASP then calculated the cells in r²SCAN+rVV10 at one k-point, without spin. A cell counts as relaxed if no force is over 0.15 eV/Å. A learned potential proposes how the ions follow a strain or a field, and directions in which it slides are pinned. That can leave one cell's modulus a fifth too high. The moduli are Voigt's averages, an upper bound. Neighbours are counted within 1.32 times the cation's usual distance to its three nearest anions, and their means are over the cations. The mean bond length averages each kind of bond's median. The formation energy is from the elements' crystals and molecules, whose runs had their own cutoff and k-meshes, with no correction. The electrons' responses are plain r²SCAN's. The spectrum is of independent electrons on a finer mesh, with the empty bands raised by HSE06's shift. Tauc's line is fitted where α is 30,000 to 200,000 per cm, and no gap is given where it ends well below the cells' lowest transitions. The index is at 633 nm, from ε∞ in a finite field, with that spectrum's dispersion.", "check_against_measurements": {"summary": "Against measurements on dense films and bulk glasses of oxides and oxynitrides, this method's mean error, and its root-mean-square error in a change, were: density 1% low and 5% (45 cases); Young's modulus 18% low and 21% (29 cases); index 1% high and 3% (34 cases); dielectric constant κ 3% low and 37% (76 cases); Tauc gap 13% low and 23% (31 cases, and 1 with no value). Over amorphous materials of all sorts, they were 1% high and 2% for 50 bond lengths, and 1% high and 13% for 53 coordination numbers. No formation energy or thermal conductivity was compared.", "properties": {"density": {"bar": "met", "least_change_taken_as_resolved": "12%"}, "Young's modulus": {"bar": "missed, with an error in a change of 21% (23% among films), against a bar of 11% and 64% for predicting no change", "least_change_taken_as_resolved": "26%"}, "refractive index": {"bar": "missed, with an error in a change of 4.1% among films, against a bar of 3.5% and 19% for predicting no change", "least_change_taken_as_resolved": "7%"}, "dielectric constant κ": {"bar": "missed, with an error in a change of 37% (45% among films), against a bar of 15% and 90% for predicting no change", "least_change_taken_as_resolved": "57%"}, "Tauc gap": {"bar": "missed, with an error in a change of 23%, against a bar of 9% and 39% for predicting no change", "least_change_taken_as_resolved": "26%"}, "mean bond length": {"bar": "missed, with an error in a change of 2.7% among films, against a bar of 2% and 22% for predicting no change", "least_change_taken_as_resolved": "4%"}, "mean coordination number": {"bar": "missed, with an error in a change of 13% (15% among films), against a bar of 10% and 69% for predicting no change", "least_change_taken_as_resolved": "17%"}}}, "atoms_in_the_cell": {"La": 10, "O": 67, "Si": 7, "Ta": 8, "Ti": 9}, "density_g_per_cm3": 5.479, "youngs_modulus_gpa": 94.988, "mean_coordination": 5.824, "mean_bond_length_angstrom": 2.126, "formation_energy_ev_per_atom": -3.328, "bulk_modulus_gpa": 80.577, "shear_modulus_gpa": 36.435, "failures": [], "structure_from_the_learned_potential": {"cubic_cell_side_angstrom": 11.137, "positions_angstrom": {"La": [[2.201, 4.513, 2.901], [2.491, 6.43, 7.042], [10.909, 9.784, 5.147], [1.544, 9.175, 1.997], [6.958, 7.973, 10.178], [9.597, 2.419, 4.354], [2.722, 9.688, 9.065], [5.03, 2.077, 4.143], [1.8, 2.394, 6.843], [9.747, 5.156, 1.348]], "O": [[7.754, 0.708, 1.782], [4.103, 0.034, 5.314], [11.079, 1.248, 8.411], [4.683, 1.551, 10.957], [10.528, 9.129, 0.614], [2.782, 6.595, 1.51], [1.93, 6.246, 4.639], [10.771, 6.69, 5.713], [10.729, 6.264, 10.385], [1.49, 3.058, 9.383], [8.754, 5.071, 7.203], [2.613, 2.519, 4.404], [4.737, 3.921, 9.861], [4.477, 2.33, 6.431], [4.886, 0.322, 2.096], [2.02, 9.616, 4.352], [1.512, 1.387, 0.2], [0.512, 2.631, 2.908], [2.501, 5.851, 9.906], [9.143, 8.416, 9.426], [0.546, 5.145, 8.024], [8.918, 2.07, 6.548], [3.053, 0.705, 8.004], [3.537, 2.994, 1.516], [8.704, 10.908, 5.021], [1.056, 4.631, 0.743], [5.993, 9.937, 3.775], [4.106, 8.377, 5.747], [5.508, 1.603, 8.544], [4.773, 4.464, 4.001], [8.217, 6.981, 0.921], [11.035, 3.748, 5.756], [8.216, 8.291, 4.251], [5.854, 6.834, 3.21], [6.078, 8.452, 1.383], [8.065, 5.756, 3.167], [5.114, 5.33, 1.119], [7.225, 3.405, 4.511], [3.062, 10.382, 0.211], [0.562, 0.983, 4.915], [6.594, 0.185, 6.324], [9.693, 10.405, 7.334], [0.118, 7.994, 3.48], [1.108, 10.321, 7.091], [6.399, 10.548, 10.941], [4.838, 9.929, 7.913], [1.69, 8.123, 10.89], [9.87, 0.792, 0.057], [6.993, 6.458, 8.608], [10.663, 10.792, 2.753], [7.11, 2.575, 10.997], [6.361, 4.106, 7.602], [3.805, 8.666, 2.714], [4.329, 7.484, 8.073], [6.217, 2.892, 2.07], [11.037, 5.399, 3.265], [2.293, 0.575, 2.67], [10.36, 3.486, 10.462], [7.9, 0.651, 8.93], [6.595, 8.61, 6.58], [8.879, 3.056, 1.975], [3.288, 4.31, 7.445], [6.639, 5.956, 5.909], [0.882, 7.883, 8.392], [4.312, 7.606, 10.968], [0.292, 10.17, 9.562], [8.117, 9.471, 1.98]], "Si": [[5.051, 8.528, 7.089], [1.458, 1.585, 3.682], [2.829, 6.96, 11.038], [0.378, 6.597, 4.243], [11.074, 10.757, 8.091], [7.595, 2.305, 1.43], [7.2, 5.474, 7.386]], "Ta": [[10.882, 8.132, 9.878], [5.069, 3.584, 0.536], [7.252, 9.671, 5.083], [3.295, 0.916, 0.932], [0.061, 1.834, 10.26], [6.523, 5.107, 4.232], [0.9, 4.741, 10.039], [9.552, 10.541, 1.358]], "Ti": [[3.762, 9.594, 4.41], [4.652, 7.271, 1.823], [8.282, 0.594, 7.083], [6.506, 1.057, 9.952], [10.458, 5.138, 6.697], [4.803, 3.435, 8.045], [4.636, 0.575, 7.093], [7.561, 7.531, 2.536], [6.298, 10.371, 1.655]]}}, "structure_relaxed_by_dft": {"cubic_cell_side_angstrom": 11.119, "positions_angstrom": {"La": [[2.209, 4.486, 2.895], [2.467, 6.441, 7.021], [10.846, 9.74, 5.114], [1.545, 9.147, 1.983], [6.949, 7.985, 10.185], [9.6, 2.403, 4.334], [2.701, 9.675, 9.029], [5.026, 2.065, 4.143], [1.792, 2.403, 6.825], [9.758, 5.147, 1.348]], "O": [[7.75, 0.703, 1.814], [4.101, 0.024, 5.31], [11.05, 1.254, 8.346], [4.689, 1.547, 10.932], [10.524, 9.099, 0.587], [2.77, 6.616, 1.511], [1.956, 6.244, 4.6], [10.813, 6.684, 5.732], [10.723, 6.249, 10.369], [1.522, 3.026, 9.372], [8.735, 5.135, 7.233], [2.61, 2.493, 4.387], [4.752, 3.928, 9.849], [4.443, 2.329, 6.429], [4.886, 0.329, 2.103], [1.987, 9.577, 4.359], [1.52, 1.339, 0.182], [0.511, 2.596, 2.886], [2.52, 5.824, 9.9], [9.122, 8.385, 9.388], [0.556, 5.113, 8.027], [8.885, 2.129, 6.55], [3.027, 0.7, 7.977], [3.524, 2.953, 1.516], [8.693, 10.972, 4.999], [1.071, 4.638, 0.762], [6.023, 9.947, 3.756], [4.073, 8.367, 5.753], [5.497, 1.601, 8.521], [4.746, 4.441, 3.983], [8.196, 6.958, 0.933], [11.012, 3.756, 5.755], [8.252, 8.328, 4.258], [5.857, 6.83, 3.216], [6.071, 8.444, 1.405], [8.061, 5.751, 3.193], [5.077, 5.308, 1.154], [7.2, 3.388, 4.512], [3.09, 10.334, 0.199], [0.555, 0.967, 4.911], [6.576, 0.214, 6.297], [9.633, 10.394, 7.309], [0.103, 7.952, 3.448], [1.076, 10.278, 7.051], [6.408, 10.538, 10.924], [4.848, 9.934, 7.921], [1.7, 8.115, 10.842], [9.848, 0.802, 0.055], [6.892, 6.484, 8.587], [10.665, 10.745, 2.744], [7.118, 2.571, 10.98], [6.369, 4.083, 7.608], [3.811, 8.669, 2.72], [4.26, 7.521, 8.092], [6.208, 2.881, 2.073], [11.014, 5.35, 3.291], [2.29, 0.528, 2.665], [10.373, 3.477, 10.429], [7.908, 0.674, 8.922], [6.568, 8.608, 6.558], [8.868, 3.067, 1.98], [3.294, 4.328, 7.419], [6.599, 5.942, 5.907], [0.889, 7.871, 8.366], [4.331, 7.595, 10.966], [0.268, 10.168, 9.528], [8.113, 9.44, 1.943]], "Si": [[5.031, 8.527, 7.09], [1.455, 1.549, 3.671], [2.84, 6.955, 11.012], [0.39, 6.57, 4.234], [11.029, 10.74, 8.045], [7.592, 2.296, 1.434], [7.163, 5.481, 7.39]], "Ta": [[10.868, 8.114, 9.856], [5.06, 3.558, 0.543], [7.255, 9.697, 5.088], [3.301, 0.892, 0.932], [0.074, 1.8, 10.214], [6.499, 5.093, 4.228], [0.919, 4.714, 10.025], [9.547, 10.521, 1.338]], "Ti": [[3.725, 9.577, 4.409], [4.64, 7.256, 1.832], [8.256, 0.64, 7.067], [6.504, 1.062, 9.932], [10.44, 5.138, 6.715], [4.791, 3.444, 8.048], [4.619, 0.584, 7.088], [7.569, 7.521, 2.555], [6.297, 10.342, 1.663]]}}, "run_times": ["melt and quench on the learned potential PET-MAD-S 1.6 (with VASP's single points, to correct its pressure), 6 runs (99 to 101 atoms): 6,415 to 9,959 s each on 4 vCPUs (AMD EPYC).", "r²SCAN+rVV10 relaxation in VASP, 6 runs (99 to 101 atoms): 720 to 6,295 s each on 16 vCPUs (AMD EPYC, Intel Xeon).", "r²SCAN response to a field in VASP, 4 runs (99 to 101 atoms): 1,494 to 3,068 s each on 16 vCPUs (AMD EPYC, Intel Xeon).", "r²SCAN+rVV10 force constants in VASP, 4 runs (99 to 101 atoms): 1,261 to 1,663 s each on 16 vCPUs (AMD EPYC, Intel Xeon).", "r²SCAN+rVV10 elastic constants in VASP, 5 runs (99 to 101 atoms): 1,446 to 2,418 s each on 16 vCPUs (AMD EPYC, Intel Xeon).", "HSE06 levels in VASP, 4 runs (99 to 101 atoms): 296 to 678 s each on 16 vCPUs (AMD EPYC).", "r²SCAN optical spectrum in VASP, 4 runs (99 to 101 atoms): 682 to 1,297 s each on 16 vCPUs (AMD EPYC, Intel Xeon).", "r²SCAN+rVV10 elastic constants in VASP, with no result: 1,748 s on 16 vCPUs (AMD EPYC).", "r²SCAN response to a field in VASP (again, by damped steps, as the Born charges had missed their sum rule) (99 atoms): 1,979 s on 16 vCPUs (Intel Xeon)."]}